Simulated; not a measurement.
{"formula": "LaRuPtGa2", "space_group": "P4/nmm", "property": "electric field gradients and quadrupole couplings", "method": {"name": "r²SCAN", "program": "dft", "known_error": "These runs use's own PAW data, which differ from the ground state's."}, "notes": ["The gradients are for atoms at rest. Vzz is the tensor's principal value of largest size. A coupling is the size of eQVzz/h, for the isotope's tabulated quadrupole moment Q (Stone, IAEA, INDC(NDS)-0833, 2021). A site's number counts its element's sites in the structure's order.", "Spin–orbit coupling is left out, which can move the gradients at and beside Pt. In our tests it moved some heavy elements' by next to nothing, and Bi's in Bi₂Se₃ by over half.", "We haven't compared a gradient at Pt with measurement, so the known error doesn't cover it."], "caution": "Some of these results are doubtful; see the notes after them.", "values": {"sites": {"La": {"Vzz_1e21_V_per_m2": -2.31, "asymmetry": 0.0, "isotope": "139La", "quadrupole_coupling_size_MHz": 11.5, "highest_NQR_line_MHz": 2.47}, "Ru": {"Vzz_1e21_V_per_m2": 15.4, "asymmetry": 0.0, "isotope": "101Ru", "quadrupole_coupling_size_MHz": 172, "highest_NQR_line_MHz": 51.5}, "Pt": {"Vzz_1e21_V_per_m2": -2.71, "asymmetry": 0.0, "Vzz_axis": "along c (towards a neighbouring Ga)"}, "Ga1": {"Vzz_1e21_V_per_m2": null}, "Ga2": {"Vzz_1e21_V_per_m2": 0.95, "asymmetry": 0.0, "isotope": "69Ga", "quadrupole_coupling_size_MHz": 3.91, "highest_NQR_line_MHz": 1.95}}}, "structure": {"origin_choice": 2, "cell": {"a": 4.458, "c": 9.732}, "sites": [["La", "2c", 0.25, 0.25, 0.2237], ["Ru", "2a", 0.75, 0.25, 0], ["Pt", "2c", 0.25, 0.25, 0.6243], ["Ga", "2b", 0.75, 0.25, 0.5], ["Ga", "2c", 0.25, 0.25, 0.8848]], "relaxed_in": "r²SCAN", "starting_structure": "a calculated one from the Open Quantum Materials Database"}, "ground_state": {"method": "r²SCAN", "program": "dft", "energy_above_hull_meV_per_atom": 6, "magnetic_order": "none"}, "notes_on_the_results": {"notes": ["In 10²¹ V/m², Vzz comes out as +0.24 (asymmetry 0.00) at Ga1. That isn't given as a value, since it changes much with the k-points.", "By Löwdin's projections in the DFT code, Pt's d orbitals hold 9.03 electrons, and dxy + dx²−y² − (dxz + dyz)/2 − dz² is −0.04, with z along the axis of Vzz. These counts move charge from anions to cations, so they compare only between sites with like neighbours, and to about 0.03 electron. A positive imbalance makes Vzz more positive, but uneven p orbitals, which aren't counted, often outweigh it.", "The gradient at Pt is what is left of large parts that cancel.", "At La, Ru and Ga2, a coarser mesh of k-points may change the gradient by up to a quarter, or by 0.04 × 10²¹ V/m² where it is small."]}, "run_times": {"this_property": ["r²SCAN single point with electric field gradients (10 atoms, 1,944 k-points): 56 s on 4 vCPUs (Intel Xeon).", "r²SCAN single point with electric field gradients on a coarser k-mesh as a check (10 atoms, 968 k-points): 83 s on 4 vCPUs (Intel Xeon).", "r²SCAN single point (10 atoms, 486 k-points): 36 s on 4 vCPUs (AMD EPYC).", "Together these used 12 vCPU-minutes."]}}